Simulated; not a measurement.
{"formula": "TaNiGa", "space_group": "F-43m", "property": "band gap under pressure", "method": {"name": "r²SCAN, from cells of slightly less and more volume with the shape and atoms relaxed, at 0 K", "program": "dft", "known_error": "In our tests of r²SCAN on nine mostly stiff crystals without moments, the gap's dE/d ln V was on average 1.0 eV from the measured one and its dE/dP 7 meV per GPa, though a soft crystal's error per GPa can be many times that."}, "notes": ["The slopes leave out spin–orbit coupling, which can change them.", "The remaining notes are on the crystal's structure and ground state.", "In an intermetallic compound, boride, carbide or silicide of a transition metal, the gap in r²SCAN can be too wide as well as too narrow.", "With spin–orbit coupling a gap in r²SCAN is usually too narrow, so it needn't be nearer the real one than the gap without."], "caution": "Some of these results are doubtful; see the notes after them.", "values": {"gap_slope_with_pressure_meV_per_GPa": -1.9, "gap_slope_with_log_volume_eV": 0.35, "least_direct_gap_slope_with_log_volume_eV": 0.35, "hydrostatic_bulk_modulus_GPa": 183}, "structure": {"cell": {"a": 5.699}, "sites": [["Ta", "4a", 0, 0, 0], ["Ni", "4c", 0.25, 0.25, 0.25], ["Ga", "4b", 0.5, 0.5, 0.5]], "relaxed_in": "r²SCAN", "starting_structure": "a calculated one from the Alexandria database"}, "ground_state": {"method": "r²SCAN", "program": "dft", "energy_above_hull_meV_per_atom": 0, "band_gap_eV": 0.54, "band_gap_with_spin_orbit_eV": 0.37, "magnetic_order": "none"}, "notes_on_the_results": {"notes": ["With 2% less and more volume (steps of 0.02 in ln V), and the shape and atoms relaxed, the pressure changes by +3.81 and −3.49 GPa, which is a bulk modulus of 183 GPa.", "The r²SCAN gap changes by −8 meV when squeezed and by +6 meV when stretched, so dE/d ln V is 0.35 eV and dE/dP is −1.9 meV per GPa.", "The gap stays direct, so the least direct gap has nearly the same slope.", "A slope of under 1 eV in the volume is within the method's error, so even its sign is unsure."]}, "run_times": {"this_property": ["r²SCAN relaxation in a fixed cell, 3 runs (3 atoms, 9×9×9 k-mesh, 1 step): 6 s each on 4 vCPUs (AMD EPYC), summing to 18 s.", "r²SCAN single point with band energies, 3 runs (3 atoms, 8×8×8 k-mesh, bands at 33 k-points): 5 to 6 s each on 4 vCPUs (AMD EPYC), summing to 16 s.", "Together these used 2.3 vCPU-minutes."]}}